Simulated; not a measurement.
{"material": "amorphous Si₄₄B₃₇P₁₉ oxide", "family": "silicate glasses and oxynitrides", "design": {"base": "Si", "second": "P", "second_percent": 19, "third": "B", "third_percent": 37, "fourth": null, "fourth_percent": 0, "nitrogen": 0}, "nominal_atomic_percent": {"B": 12.71, "O": 65.64, "P": 6.53, "Si": 15.12}, "method": "One cell of this glass, which learned potentials quenched from the melt and DFT then relaxed. One cell's values scatter about the glass's. Springs kept the hot anions from pairing. So fast a quench leaves more disorder than a real glass has, and the composition may really crystallise or unmix. VASP then calculated the cells in r²SCAN+rVV10 at one k-point, without spin. A learned potential proposes how the ions follow a strain or a field, and directions in which it slides are pinned. That can leave one cell's modulus a fifth too high. The moduli are Voigt's averages, an upper bound. Neighbours are counted within 1.32 times the cation's usual distance to its three nearest anions, and their means are over the cations. The mean bond length averages each kind of bond's median. The formation energy is from the elements' crystals and molecules, with no correction. The electrons' responses are plain r²SCAN's. The spectrum is of independent electrons on a finer mesh, with the empty bands raised by HSE06's shift. Tauc's line is fitted where α is 30,000 to 200,000 per cm, and no gap is given where it ends well below the cells' lowest transitions. The index is at 633 nm, from ε∞ in a finite field, with that spectrum's dispersion.", "check_against_measurements": {"summary": "Against measurements on dense films and bulk glasses of oxides and oxynitrides, this method's mean error, and its root-mean-square error in a change, were: density 1% low and 5% (45 cases); Young's modulus 18% low and 21% (29 cases); index 1% high and 3% (34 cases); dielectric constant κ 3% low and 37% (76 cases); Tauc gap 13% low and 23% (31 cases, and 1 with no value). Over amorphous materials of all sorts, they were 1% high and 2% for 50 bond lengths, and 1% high and 13% for 53 coordination numbers. No formation energy or thermal conductivity was compared.", "properties": {"density": {"bar": "met", "least_change_taken_as_resolved": "12%"}, "Young's modulus": {"bar": "missed, with an error in a change of 21% (23% among films), against a bar of 11% and 64% for predicting no change", "least_change_taken_as_resolved": "26%"}, "refractive index": {"bar": "missed, with an error in a change of 4.1% among films, against a bar of 3.5% and 19% for predicting no change", "least_change_taken_as_resolved": "7%"}, "dielectric constant κ": {"bar": "missed, with an error in a change of 37% (45% among films), against a bar of 15% and 90% for predicting no change", "least_change_taken_as_resolved": "57%"}, "Tauc gap": {"bar": "missed, with an error in a change of 23%, against a bar of 9% and 39% for predicting no change", "least_change_taken_as_resolved": "26%"}, "mean bond length": {"bar": "missed, with an error in a change of 2.7% among films, against a bar of 2% and 22% for predicting no change", "least_change_taken_as_resolved": "4%"}, "mean coordination number": {"bar": "missed, with an error in a change of 13% (15% among films), against a bar of 10% and 69% for predicting no change", "least_change_taken_as_resolved": "17%"}}}, "atoms_in_the_cell": {"B": 13, "O": 67, "P": 7, "Si": 15}, "density_g_per_cm3": 2.178, "youngs_modulus_gpa": 53.572, "mean_coordination": 3.686, "mean_bond_length_angstrom": 1.529, "formation_energy_ev_per_atom": -2.653, "bulk_modulus_gpa": 29.493, "shear_modulus_gpa": 22.373, "failures": [], "structure_from_the_learned_potential": {"cubic_cell_side_angstrom": 11.209, "positions_angstrom": {"B": [[8.932, 0.857, 9.925], [10.851, 1.271, 5.883], [9.029, 5.712, 3.925], [6.932, 11.154, 6.642], [7.573, 6.745, 0.099], [1.933, 9.513, 10.105], [1.851, 1.914, 5.143], [4.423, 1.13, 4.08], [1.786, 4.444, 9.252], [9.0, 7.034, 8.177], [3.965, 2.896, 5.783], [5.067, 10.65, 2.485], [4.262, 2.162, 0.428]], "O": [[7.487, 7.996, 0.679], [10.741, 2.247, 6.827], [5.21, 5.852, 8.405], [8.973, 8.452, 8.414], [3.866, 4.431, 5.702], [3.923, 1.174, 8.696], [5.733, 0.321, 7.279], [2.884, 10.402, 9.641], [1.159, 2.159, 1.248], [9.709, 6.78, 4.377], [10.484, 10.548, 7.846], [3.114, 6.895, 1.524], [2.274, 8.49, 10.899], [1.326, 6.661, 3.346], [10.119, 4.271, 10.682], [8.15, 2.289, 3.851], [3.5, 1.091, 11.132], [5.382, 10.89, 10.161], [5.602, 2.192, 0.316], [8.16, 2.451, 6.51], [3.376, 0.292, 4.488], [0.77, 0.957, 9.137], [4.873, 2.725, 6.977], [7.537, 3.636, 10.545], [0.872, 0.961, 5.411], [1.348, 0.051, 2.781], [3.795, 10.101, 2.39], [6.218, 2.179, 8.927], [0.622, 9.684, 9.774], [9.052, 1.643, 8.829], [3.443, 5.097, 3.333], [0.631, 7.579, 5.677], [7.659, 5.833, 3.627], [5.237, 0.675, 3.06], [5.906, 7.33, 2.616], [0.664, 5.05, 8.826], [9.553, 6.399, 9.35], [8.309, 5.782, 0.723], [4.886, 8.341, 0.399], [1.553, 4.743, 1.487], [8.832, 3.31, 1.533], [9.881, 11.109, 10.204], [3.188, 6.818, 5.122], [10.573, 2.034, 3.057], [2.159, 9.098, 4.163], [9.651, 9.011, 5.907], [9.634, 4.506, 3.711], [3.016, 4.728, 8.643], [2.685, 2.385, 6.081], [3.024, 7.231, 7.997], [9.723, 0.697, 5.336], [6.15, 9.954, 2.03], [6.933, 8.009, 4.863], [4.631, 2.335, 4.641], [1.786, 3.587, 10.306], [7.089, 0.37, 5.356], [5.468, 5.921, 4.604], [7.876, 10.531, 7.346], [6.757, 6.39, 10.263], [5.826, 8.292, 8.8], [3.576, 3.18, 0.985], [7.865, 1.011, 10.752], [9.753, 6.629, 7.006], [1.828, 2.425, 3.843], [9.504, 4.11, 8.12], [7.559, 6.539, 7.937], [3.694, 6.349, 10.304]], "P": [[6.576, 6.922, 3.97], [3.68, 6.156, 8.727], [3.969, 5.546, 4.714], [11.123, 10.99, 9.21], [6.378, 6.943, 8.813], [5.21, 1.615, 7.922], [4.023, 0.161, 9.969]], "Si": [[6.812, 2.208, 10.473], [1.98, 3.403, 0.668], [9.364, 2.63, 7.593], [1.789, 7.595, 4.599], [0.9, 1.631, 2.754], [8.705, 4.276, 0.258], [9.315, 3.053, 3.029], [2.608, 10.478, 3.46], [2.301, 5.833, 2.375], [10.287, 4.994, 9.22], [8.284, 1.459, 5.215], [10.207, 7.487, 5.753], [6.129, 8.466, 1.402], [3.519, 7.576, 0.139], [9.212, 9.597, 7.35]]}}, "structure_relaxed_by_dft": {"cubic_cell_side_angstrom": 11.215, "positions_angstrom": {"B": [[8.931, 0.863, 9.934], [10.847, 1.271, 5.886], [9.023, 5.727, 3.925], [6.932, 11.159, 6.645], [7.584, 6.76, 0.102], [1.929, 9.522, 10.111], [1.848, 1.932, 5.147], [4.435, 1.137, 4.082], [1.804, 4.426, 9.259], [9.005, 7.024, 8.165], [3.975, 2.902, 5.794], [5.062, 10.677, 2.463], [4.271, 2.171, 0.447]], "O": [[7.489, 8.007, 0.684], [10.73, 2.246, 6.834], [5.23, 5.831, 8.416], [8.976, 8.445, 8.402], [3.887, 4.441, 5.704], [3.939, 1.168, 8.721], [5.755, 0.35, 7.303], [2.876, 10.43, 9.683], [1.154, 2.143, 1.246], [9.709, 6.798, 4.365], [10.483, 10.55, 7.85], [3.101, 6.879, 1.508], [2.276, 8.479, 10.877], [1.326, 6.663, 3.354], [10.14, 4.273, 10.686], [8.148, 2.292, 3.851], [3.517, 1.094, 11.153], [5.377, 10.879, 10.187], [5.61, 2.218, 0.321], [8.148, 2.442, 6.513], [3.394, 0.286, 4.493], [0.753, 0.955, 9.137], [4.864, 2.728, 7.006], [7.554, 3.658, 10.553], [0.863, 0.98, 5.404], [1.347, 0.049, 2.8], [3.79, 10.12, 2.376], [6.219, 2.192, 8.949], [0.616, 9.695, 9.773], [9.037, 1.644, 8.832], [3.439, 5.1, 3.337], [0.631, 7.583, 5.683], [7.653, 5.854, 3.616], [5.231, 0.7, 3.035], [5.908, 7.365, 2.63], [0.676, 5.021, 8.822], [9.577, 6.397, 9.339], [8.334, 5.799, 0.715], [4.883, 8.328, 0.399], [1.537, 4.728, 1.505], [8.844, 3.33, 1.538], [9.88, 11.112, 10.196], [3.187, 6.811, 5.129], [10.586, 2.062, 3.072], [2.177, 9.095, 4.165], [9.653, 9.014, 5.901], [9.618, 4.513, 3.731], [3.041, 4.709, 8.649], [2.688, 2.397, 6.083], [3.05, 7.193, 7.977], [9.714, 0.697, 5.341], [6.146, 9.977, 2.009], [6.931, 7.996, 4.889], [4.65, 2.336, 4.661], [1.809, 3.586, 10.325], [7.076, 0.362, 5.352], [5.457, 5.934, 4.577], [7.882, 10.534, 7.341], [6.776, 6.399, 10.262], [5.834, 8.273, 8.779], [3.572, 3.176, 1.014], [7.875, 1.033, 10.774], [9.75, 6.621, 6.986], [1.838, 2.429, 3.837], [9.498, 4.108, 8.133], [7.566, 6.525, 7.935], [3.703, 6.343, 10.295]], "P": [[6.571, 6.932, 3.973], [3.7, 6.132, 8.727], [3.97, 5.547, 4.712], [11.121, 10.992, 9.208], [6.388, 6.927, 8.813], [5.215, 1.626, 7.946], [4.028, 0.162, 9.994]], "Si": [[6.821, 2.233, 10.491], [1.976, 3.394, 0.681], [9.353, 2.629, 7.598], [1.793, 7.597, 4.606], [0.896, 1.628, 2.76], [8.727, 4.291, 0.258], [9.316, 3.062, 3.038], [2.615, 10.482, 3.468], [2.292, 5.83, 2.377], [10.307, 4.987, 9.218], [8.272, 1.45, 5.211], [10.214, 7.491, 5.743], [6.127, 8.483, 1.398], [3.516, 7.564, 0.128], [9.214, 9.598, 7.346]]}}, "run_times": ["melt and quench on the learned potential PET-MAD-S 1.6 (with VASP's single points, to correct its pressure), 6 runs (96 to 102 atoms): 6,543 to 8,197 s each on 4 vCPUs (AMD EPYC).", "r²SCAN+rVV10 relaxation in VASP, 6 runs (96 to 102 atoms): 284 to 1,042 s each on 16 vCPUs (AMD EPYC).", "r²SCAN response to a field in VASP, 4 runs (96 to 102 atoms): 944 to 1,273 s each on 16 vCPUs (AMD EPYC, Intel Xeon).", "r²SCAN response to a field in VASP (again, by damped steps, as the Born charges had missed their sum rule), 3 runs (96 to 102 atoms): 1,661 to 2,185 s each on 16 vCPUs (AMD EPYC).", "r²SCAN+rVV10 force constants in VASP, 4 runs (96 to 102 atoms): 457 to 783 s each on 16 vCPUs (AMD EPYC, Intel Xeon).", "r²SCAN+rVV10 elastic constants in VASP, 5 runs (96 to 102 atoms): 781 to 1,313 s each on 16 vCPUs (AMD EPYC, Intel Xeon).", "HSE06 levels in VASP, 4 runs (96 to 102 atoms): 117 to 226 s each on 16 vCPUs (AMD EPYC, Intel Xeon).", "r²SCAN optical spectrum in VASP, 4 runs (96 to 102 atoms): 350 to 561 s each on 16 vCPUs (AMD EPYC, Intel Xeon).", "r²SCAN+rVV10 elastic constants in VASP, with no result: 808 s on 16 vCPUs (Intel Xeon)."]}